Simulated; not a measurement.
{"formula": "Y2N", "space_group": "P-3m1", "property": "altermagnetism and spin splitting", "method": {"name": "r²SCAN+rVV10", "program": "dft", "known_error": "Its classing of a given order agreed with a second analysis for all 137 antiferromagnets in our tests, so it is as sure as the calculated order and structure."}, "notes": ["These values belong to the calculated collinear order, which may well not be the real one, and another order would have others."], "caution": "The crystal's structure or ground state is in some doubt; see the notes after the results.", "values": {"is_altermagnet": false, "largest_spin_moment_within_a_sphere_μB": 0.13}, "structure": {"cell": {"a": 3.508, "c": 5.889}, "sites": [["Y", "2d", "1/3", "2/3", 0.2257], ["N", "1a", 0, 0, 0]], "relaxed_in": "r²SCAN+rVV10", "starting_structure": "a calculated one from the Alexandria database"}, "ground_state": {"method": "r²SCAN+rVV10", "program": "dft", "energy_above_hull_meV_per_atom": 65, "magnetic_order": "antiferromagnetic"}, "notes_on_the_results": {"notes": ["In the calculated order, spins are parallel out to 3.51 Å, and opposed in all of the Y–Y pairs at 3.81 Å and in none at 4.85 Å. The real crystal's pattern can be another.", "It isn't an altermagnet, since a translation takes one spin's atoms to the other's, which makes the two spins' bands the same at every k-point. None of the orders that were searched is one.", "The remaining notes are on the crystal's structure and ground state.", "Only some starts reach its moments, and DFT often gives such a metal moments that the real one lacks, so this one's may not be real."]}}